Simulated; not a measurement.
{"material": "amorphous Zr₅₆Ti₄₄ oxide", "nominal_atomic_percent": {"O": 66.67, "Ti": 14.67, "Zr": 18.67}, "how_its_cells_were_made": "The learned potential PET-MAD-S 1.6 cooled 6 melts of about 102 atoms (starting temperature 3600 to 3900 K) at 79 to 86 K/ps, with its pressure corrected to DFT's, to 45% of their starting temperature, and then to 300 K in a few ps. VASP, in r²SCAN+rVV10 without spin, then relaxed each glass's atoms and volume at 0 K. Springs kept the hot anions from pairing. So fast a quench leaves more disorder than a real glass has, and the composition may really crystallise or unmix.", "cells": 6, "density": {"method": "The volume that VASP's r²SCAN+rVV10 gave after the learned potential's quench.", "known_error": "It was 4% from the measured density (root mean square) in 45 oxide glasses and dense films.", "g_per_cm3": 4.84}, "thermal_conductivity": {"method": "Calculated by the harmonic theory of Allen and Feldman, in r²SCAN+rVV10 without spin, by our plane-wave PAW DFT code. That relaxed each cell's atoms again at its volume, to 0.003 eV/Å, and found its force constants by perturbation theory, at 500 eV and Γ. They were interpolated to 4×4×4 wavevectors, with the long-ranged forces of the Born charges. A mode's diffusivity sums its couplings to the others by the heat flux, and we gave that sum's delta function a Gaussian's standard deviation of 1.2 meV, which is four spacings of the lower half of the modes. The modes have Bose–Einstein statistics, and the structure is frozen at every temperature. Anharmonicity, the long free paths of sound waves, any electrons' heat and a film's interfaces are left out.", "known_error": "It usually reads low, and it failed its check on films. For about 55 bulk oxide glasses at room temperature, it gave a median 0.8 of the measured value, and 0.65 to 1.1 for eight in ten. About a quarter of those were measured as diffusivities, which we multiplied by our own heat capacities. For 19 oxide and nitride films the median was 0.8 too, but that range was 0.5 to 1.6, and it predicted the changes between one laboratory's films no better than assuming none. In–Zn and In–Ga–Zn oxides read 0.45 to 0.75, and no oxide of Hf or Zr could be checked. Other temperatures are nearly unchecked, and the cold values can be much lower still, as Si₃N₄'s was at 100 K.", "numerical_tests": "In tests on three to fourteen oxide cells each, other k-points, a higher cutoff or HSE06 moved the value at 300 K by under 2%. Twice the atoms moved Al₂O₃'s by 2%, and SiO₂'s by −1 ± 8%. VASP's force constants, with our own sum, agreed within 3% in two cells.", "cautions": ["Some of these results are doubtful; see the notes after them."], "at_300_k_w_per_m_k": 1.09, "its_standard_error_over_the_cells": 0.009, "by_cell_at_300_k_w_per_m_k": {"1": 1.1, "2": 1.06, "3": 1.11, "4": 1.11, "5": 1.08, "6": 1.07}, "thermal_diffusivity_at_300_k_mm2_per_s": 0.422, "by_temperature_w_per_m_k": {"100 K": 0.493, "150 K": 0.721, "200 K": 0.887, "250 K": 1.01, "300 K": 1.09, "400 K": 1.19, "500 K": 1.25, "600 K": 1.29}, "notes_on_the_results": {"cautions": ["In cells 1 and 3, some interpolated modes away from Γ are imaginary, and are left out."]}}, "minimum_thermal_conductivity": {"method": "Cahill and Pohl's formula, for comparison, with the speeds of sound from Voigt's averages of VASP's r²SCAN+rVV10 elastic constants. For those a learned potential proposed how the ions follow a strain.", "known_error": "For about 75 oxides and nitrides, the value at 300 K was a median 1.0 times the measured one, and 0.7 to 1.6 for eight in ten. Such cells' Young's moduli average about a fifth under the measured ones, so the speeds are probably a tenth low.", "longitudinal_and_transverse_speeds_km_per_s": [6.23, 3.22], "at_300_k_w_per_m_k": 1.1, "at_high_temperature_w_per_m_k": 1.3}, "thermodynamics": {"method": "Our harmonic sums over the same r²SCAN+rVV10 modes of our DFT code, at constant volume.", "known_error": "They weren't checked against measurements. They leave out anharmonicity, expansion, the glass transition and the configurational entropy.", "heat_capacity_j_per_g_k": {"100 K": 0.193, "150 K": 0.314, "200 K": 0.41, "250 K": 0.481, "300 K": 0.533, "400 K": 0.599, "500 K": 0.636, "600 K": 0.659}, "vibrational_entropy_at_300_k_j_per_k_and_mole_of_atoms": 17.7, "zero_point_energy_mev_per_atom": 71.6}, "vibrations": {"method": "Our sums over the same harmonic r²SCAN+rVV10 modes and Allen–Feldman diffusivities of our DFT code, with the cells pooled. A participation ratio is 1 where all atoms share a mode's energy equally.", "known_error": "They weren't checked against measurements. In four cells of various glasses, VASP's wavenumbers agreed within about 5 cm⁻¹ (root mean square). So small a cell describes the lowest band poorly, and overstates a localised mode's participation ratio.", "columns": ["per cent of the modes", "their mean diffusivity in mm²/s", "per cent of the conductivity at 300 K", "their mean participation ratio at Γ", "per cent of the infrared intensity at Γ, by the Born charges of every cell"], "by_wavenumber_per_cm": {"0 to 50": [0.8, 1.515, 4.0, 0.25, 0.1], "50 to 100": [4.4, 0.721, 10.1, 0.28, 0.7], "100 to 150": [7.6, 0.545, 12.8, 0.32, 1.7], "150 to 200": [8.7, 0.476, 12.5, 0.38, 3.4], "200 to 250": [8.8, 0.443, 11.3, 0.44, 6.0], "250 to 300": [9.0, 0.408, 10.1, 0.46, 9.8], "300 to 350": [8.7, 0.37, 8.4, 0.47, 13.0], "350 to 400": [8.2, 0.348, 7.0, 0.46, 12.8], "400 to 450": [8.0, 0.34, 6.2, 0.44, 12.4], "450 to 500": [7.6, 0.31, 4.9, 0.4, 11.0], "500 to 550": [6.5, 0.291, 3.7, 0.35, 8.9], "550 to 600": [5.4, 0.291, 2.7, 0.33, 5.7], "600 to 650": [4.3, 0.29, 2.0, 0.3, 5.1], "650 to 700": [2.7, 0.329, 1.3, 0.31, 2.9], "700 to 750": [3.1, 0.345, 1.4, 0.3, 2.0], "750 to 800": [3.2, 0.283, 1.0, 0.23, 1.6], "800 to 850": [1.8, 0.249, 0.5, 0.15, 1.3], "850 to 900": [0.9, 0.156, 0.1, 0.07, 0.7], "900 to 950": [0.3, 0.147, 0.0, 0.05, 0.5], "950 to 1000": [0.1, 0.279, 0.0, 0.04, 0.2]}}, "dielectric_response": {"method": "Perturbation theory in r²SCAN+rVV10 by our DFT code, on a shifted 2×2×2 mesh, with the ions' part from the harmonic modes at Γ. One soft mode can dominate that part in a cell, so these are medians over every cell.", "known_error": "These weren't themselves checked against measurements. In 356 oxide cells both constants were a median 2% above those of a method in VASP, whose static constant erred by about 25% against measured oxides. That one was 1.6 to 1.8 times too high for five of nine films with much La or Zr, and only 0.4 to 0.6 of the four highest measured constants, those of Nb₂O₅, SrTa₂O₆, LaLuO₃ and a bismuth borate.", "electronic_dielectric_constant": 5.09, "static_dielectric_constant": 27.3, "mean_born_charges_e": {"O": -2.61, "Ti": 5.01, "Zr": 5.36}}, "run_times": ["r²SCAN+rVV10 relaxation, perturbation theory with a field and Allen–Feldman sums in our DFT code, 6 runs (102 atoms): 405 to 619 s each on 16 vCPUs (AMD EPYC)."]}